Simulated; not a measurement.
{"material": "amorphous SiO₂/largely crystalline HfO₂ with an oxide layer of 75% Sr and 25% Ca", "family": "dipole layers between amorphous silica and largely crystalline hafnia", "design": {"dopant": "Sr", "codopant": "Ca", "share": 25}, "added_cations_1e14_per_cm2": {"Ca": 1.81, "Sr": 5.44}, "method": "Learned potentials made this structure. NEP89 quenched the two films, and PET-MAD relaxed them, and then, with every mass set to 25 u, melted the middle of the stack at 5000 K, held it at 3200 K for 4.5 ps, cooled it to 1400 K in 9 ps and then to 100 K, and relaxed it. r²SCAN at 500 eV (PAW, Γ point, dipole correction) then relaxed it for up to 12 steps, towards 0.12 eV/Å. Atoms tagged 0 stayed where the potentials put them, and those tagged 2 moved as one body. The undoped stacks' and crystalline oxides' values were calculated beforehand in the DFT code, with the same PAW files. A threshold shift is the vacuum step of a blank, which is the same stack with a layer of HfO₂, less this stack's.", "check_against_measurements": "This method missed its check: for six elements, differences between mean shifts were 0.32 V off, where 0.25 was allowed and predicting no change gives 0.44. That supports a large change's direction, and not its size. The other quantities are unchecked. No measured shift was compared for Ca. Measured with Sr alone, in other stacks: the most negative of five caps of unknown dose (Kirsch et al., Applied Physics Letters, 2008), whose shifts were 0.25 to 0.6 V in size (Sivasubramani et al., VLSI Symposium 2007).", "limits": "There is no silicon channel, gate metal or fixed charge, and the layer was put at the interface by hand. The potentials have no explicit long-range electrostatics. PET-MAD's energies favour large dipoles more than r²SCAN's do, so it probably exaggerates differences between layers. The slab's free faces can set its gap. The melt's height is fixed by an assumed volume for each oxide, which the added thickness mostly repeats.", "note": "This is one small glass. Its step scatters from glass to glass by 0.6 to 1.2 V, depending on the layer, so only the mean of many is a prediction. A state's shares are as the DFT code divides it among the atoms, and another division would give other shares.", "zero_of_the_shifts": "The blank only adds HfO₂ to HfO₂, which should shift nothing, yet its vacuum step lies 0.26 ± 0.05 V from that of the stack with no layer, for an unknown cause. So the zero of these shifts is unsure by about that much, and those from the blank were mostly more negative than the measured ones.", "threshold_shift_of_all_cells_V": {"mean": -1.085, "standard_error": 0.088, "cells": 127, "mean_from_the_stack_with_no_layer": -0.816}, "r2SCAN": {"vacuum_step_hafnia_less_silica_eV": -2.209, "slab_gap_eV": 3.297, "highest_filled_state_shares": {"O": 0.95, "Si": 0.05, "Hf": 0.0, "Sr": 0.01, "Ca": 0.0}, "lowest_empty_state_shares": {"O": 0.39, "Si": 0.0, "Hf": 0.61, "Sr": 0.0, "Ca": 0.0}, "threshold_shift_V": 1.202, "largest_force_left_eV_per_angstrom": 0.092, "dopants": {"Ca": {"effective_coordination_number": 4.89, "oxygen_bond_angstrom": 2.376, "share_of_its_oxygens_on_Si": 0.55, "share_of_its_oxygens_on_Hf": 0.64}, "Sr": {"effective_coordination_number": 4.98, "oxygen_bond_angstrom": 2.512, "share_of_its_oxygens_on_Si": 0.68, "share_of_its_oxygens_on_Hf": 0.32}}, "Si_O_Si_bridges": 42, "oxygens_on_one_Si": 12, "O_O_bonds": 0}, "structure_from_the_learned_potentials": {"cell_angstrom": [10.5, 10.5, 29.0], "elements": "O Si O Si O O O O O O Si O Si O O O O Si O Si O O O Si O O Si O O O O Si Si Si O O Si O Si O O O O O O O Si Si Si O Si O Si Si O Si O O O O Si O Si Si O O O O O O Si O O Hf O O Hf Hf Hf Hf O Hf O O Hf O Hf Hf Hf Hf O Hf O O O Hf O O Hf Hf O O O O O O O O O O O Hf Hf O O O O O Hf O Hf Hf O Hf Hf O O O Hf O O O O O O O Hf O O O O O O O O O Sr O Sr O Sr O O Ca Ca Sr O O Sr Sr", "tags": "0111001110100100101001000110011000001110001100011101000001111011111110112112122221121222211112211221122221221212112122212112111222211211111212111111111111111111", "positions_angstrom": [[3.092, 1.121, 7.633], [3.321, 0.066, 11.038], [5.497, 5.903, 9.558], [6.387, 0.0, 10.449], [2.183, 6.984, 5.842], [3.866, 6.94, 7.882], [2.923, 1.288, 12.05], [0.004, 6.867, 10.719], [4.801, 0.279, 10.397], [9.058, 6.115, 8.551], [2.873, 2.4, 13.287], [5.565, 9.463, 7.474], [1.804, 0.98, 8.598], [0.611, 8.636, 16.23], [3.583, 2.873, 5.819], [0.832, 9.074, 6.48], [8.842, 10.242, 13.521], [8.568, 6.41, 7.04], [2.264, 10.419, 9.79], [7.041, 9.083, 8.036], [3.903, 4.361, 8.116], [3.44, 9.162, 11.887], [1.005, 6.893, 8.153], [4.42, 4.039, 6.602], [9.868, 6.897, 6.151], [6.825, 10.015, 11.928], [6.443, 5.325, 10.777], [9.535, 0.22, 5.472], [8.294, 2.97, 8.101], [0.428, 4.603, 9.256], [3.23, 6.562, 12.691], [8.001, 0.454, 6.005], [0.483, 0.132, 6.207], [3.167, 1.306, 6.028], [6.786, 10.088, 5.267], [8.024, 4.979, 6.418], [1.095, 7.654, 14.989], [4.684, 8.12, 14.116], [6.048, 8.723, 14.862], [7.524, 7.674, 7.282], [7.779, 2.079, 5.826], [0.487, 0.898, 7.654], [6.932, 9.176, 9.633], [7.367, 1.866, 13.101], [7.997, 10.326, 7.534], [5.934, 3.531, 6.808], [3.774, 6.914, 6.238], [7.961, 2.698, 9.663], [3.703, 5.22, 11.862], [3.085, 3.968, 12.687], [7.532, 3.424, 6.75], [7.143, 1.318, 9.925], [3.947, 5.738, 8.989], [5.308, 9.598, 5.877], [4.627, 8.132, 5.526], [0.841, 7.464, 6.629], [4.285, 0.281, 5.46], [9.442, 2.483, 10.294], [3.965, 2.111, 14.426], [1.496, 2.296, 9.494], [0.414, 3.295, 10.172], [4.343, 5.45, 5.774], [0.019, 6.187, 9.296], [3.362, 8.139, 13.125], [7.117, 3.907, 10.296], [10.26, 7.152, 14.225], [5.281, 4.902, 11.922], [3.1, 5.506, 10.362], [7.441, 6.284, 11.494], [1.712, 0.873, 5.395], [7.332, 0.291, 13.274], [5.274, 6.672, 18.164], [3.658, 3.166, 21.726], [6.393, 8.457, 18.4], [7.95, 3.294, 18.09], [8.859, 8.412, 23.681], [1.307, 8.257, 18.139], [10.155, 3.161, 23.309], [2.244, 8.413, 22.208], [4.907, 3.161, 23.311], [6.379, 10.161, 21.919], [6.728, 1.408, 18.109], [7.756, 8.392, 20.067], [8.908, 6.66, 21.723], [9.088, 10.247, 19.656], [8.858, 1.414, 23.681], [10.155, 6.66, 23.309], [10.157, 10.16, 23.31], [7.492, 1.411, 22.205], [1.234, 4.949, 18.383], [10.485, 6.528, 17.95], [3.736, 3.267, 19.532], [1.464, 2.461, 14.07], [8.907, 10.16, 21.724], [3.61, 8.414, 23.684], [6.417, 4.889, 18.325], [10.462, 3.511, 17.729], [3.609, 4.918, 23.685], [2.243, 4.914, 22.209], [3.903, 6.663, 19.67], [7.412, 7.94, 14.577], [0.8, 4.911, 23.731], [3.609, 1.414, 23.684], [8.859, 4.913, 23.682], [1.13, 6.663, 21.92], [6.295, 10.28, 14.453], [8.909, 3.162, 21.723], [6.052, 8.41, 23.729], [10.258, 8.622, 19.369], [6.381, 3.161, 21.92], [2.683, 3.571, 17.864], [4.907, 10.16, 23.31], [9.161, 2.711, 16.346], [7.756, 6.719, 18.043], [6.051, 1.411, 23.732], [4.966, 8.434, 19.848], [1.13, 3.162, 21.922], [1.13, 10.163, 21.921], [7.494, 4.911, 22.206], [7.641, 1.397, 19.997], [2.242, 1.413, 22.209], [9.102, 6.658, 19.549], [10.339, 4.905, 19.901], [7.492, 8.412, 22.206], [3.651, 10.065, 19.544], [2.462, 4.934, 20.077], [5.342, 10.482, 18.466], [3.658, 10.162, 21.726], [4.906, 6.66, 23.309], [6.379, 6.661, 21.919], [3.659, 6.664, 21.725], [7.786, 4.981, 20.026], [6.146, 4.951, 16.328], [0.801, 8.412, 23.733], [9.189, 3.937, 14.843], [10.179, 1.375, 19.483], [9.28, 3.182, 19.62], [4.986, 4.9, 19.826], [5.378, 2.869, 18.391], [0.801, 1.411, 23.733], [2.605, 6.642, 18.063], [6.051, 4.91, 23.731], [2.433, 8.355, 20.05], [2.957, 1.426, 20.007], [2.006, 6.389, 15.428], [2.061, 8.568, 13.995], [8.445, 6.143, 15.7], [10.222, 1.167, 15.934], [9.85, 1.968, 12.953], [2.474, 9.905, 17.927], [0.839, 4.986, 13.53], [7.949, 10.018, 17.964], [0.634, 3.587, 11.709], [4.228, 6.507, 16.16], [9.038, 9.817, 15.713], [8.863, 7.939, 12.118], [5.692, 8.544, 16.438], [7.382, 1.676, 16.242], [2.123, 1.554, 16.319], [6.047, 3.187, 14.516]]}, "structure_after_r2SCAN": {"cell_angstrom": [10.5, 10.5, 29.0], "elements": "O Si O Si O O O O O O Si O Si O O O O Si O Si O O O Si O O Si O O O O Si Si Si O O Si O Si O O O O O O O Si Si Si O Si O Si Si O Si O O O O Si O Si Si O O O O O O Si O O Hf O O Hf Hf Hf Hf O Hf O O Hf O Hf Hf Hf Hf O Hf O O O Hf O O Hf Hf O O O O O O O O O O O Hf Hf O O O O O Hf O Hf Hf O Hf Hf O O O Hf O O O O O O O Hf O O O O O O O O O Sr O Sr O Sr O O Ca Ca Sr O O Sr Sr", "tags": "0111001110100100101001000110011000001110001100011101000001111011111110112112122221121222211112211221122221221212112122212112111222211211111212111111111111111111", "positions_angstrom": [[3.092, 1.121, 7.633], [3.305, 0.073, 10.972], [5.494, 5.9, 9.566], [6.335, 0.021, 10.389], [2.183, 6.984, 5.842], [3.866, 6.94, 7.882], [2.911, 1.277, 12.003], [0.028, 6.789, 10.73], [4.756, 0.322, 10.285], [9.058, 6.115, 8.551], [2.825, 2.406, 13.224], [5.565, 9.463, 7.474], [1.804, 0.98, 8.598], [0.564, 8.779, 16.046], [3.583, 2.873, 5.819], [0.832, 9.074, 6.48], [8.783, 10.331, 13.386], [8.568, 6.41, 7.04], [2.207, 10.394, 9.77], [7.041, 9.083, 8.036], [3.903, 4.361, 8.116], [3.444, 9.143, 11.752], [1.005, 6.893, 8.153], [4.42, 4.039, 6.602], [9.868, 6.897, 6.151], [6.694, 10.071, 11.89], [6.443, 5.313, 10.77], [9.535, 0.22, 5.472], [8.294, 2.97, 8.101], [0.427, 4.58, 9.172], [3.231, 6.567, 12.661], [8.001, 0.454, 6.005], [0.483, 0.132, 6.207], [3.167, 1.306, 6.028], [6.786, 10.088, 5.267], [8.024, 4.979, 6.418], [1.012, 7.742, 14.843], [4.63, 8.216, 14.007], [5.987, 8.838, 14.735], [7.524, 7.674, 7.282], [7.779, 2.079, 5.826], [0.487, 0.898, 7.654], [6.927, 9.178, 9.633], [7.306, 1.958, 12.976], [7.997, 10.326, 7.534], [5.934, 3.531, 6.808], [3.774, 6.914, 6.238], [7.957, 2.693, 9.651], [3.694, 5.221, 11.835], [3.07, 3.976, 12.651], [7.532, 3.424, 6.75], [7.132, 1.315, 9.882], [3.947, 5.738, 8.989], [5.308, 9.598, 5.877], [4.627, 8.132, 5.526], [0.841, 7.464, 6.629], [4.285, 0.281, 5.46], [9.446, 2.473, 10.267], [3.904, 2.132, 14.377], [1.521, 2.298, 9.481], [0.415, 3.292, 10.113], [4.343, 5.45, 5.774], [0.026, 6.161, 9.277], [3.327, 8.165, 13.012], [7.109, 3.896, 10.294], [10.168, 7.265, 14.087], [5.273, 4.895, 11.917], [3.088, 5.508, 10.346], [7.439, 6.27, 11.491], [1.712, 0.873, 5.395], [7.27, 0.387, 13.176], [5.177, 6.83, 18.012], [3.532, 3.364, 21.536], [6.276, 8.634, 18.232], [7.844, 3.473, 17.911], [8.733, 8.611, 23.491], [1.202, 8.448, 17.977], [10.03, 3.36, 23.119], [2.118, 8.612, 22.018], [4.782, 3.36, 23.121], [6.253, 10.36, 21.729], [6.606, 1.583, 17.916], [7.635, 8.587, 19.888], [8.782, 6.859, 21.533], [8.959, 10.445, 19.47], [8.732, 1.613, 23.491], [10.03, 6.859, 23.119], [10.031, 10.359, 23.12], [7.367, 1.61, 22.015], [1.12, 5.149, 18.18], [10.378, 6.734, 17.778], [3.609, 3.458, 19.344], [1.406, 2.491, 13.974], [8.782, 10.359, 21.534], [3.484, 8.613, 23.494], [6.296, 5.044, 18.161], [10.344, 3.714, 17.544], [3.483, 5.117, 23.495], [2.117, 5.113, 22.019], [3.788, 6.846, 19.487], [7.339, 8.051, 14.432], [0.674, 5.11, 23.541], [3.483, 1.613, 23.494], [8.733, 5.112, 23.492], [1.005, 6.862, 21.73], [6.26, 10.4, 14.386], [8.783, 3.36, 21.533], [5.926, 8.609, 23.539], [10.134, 8.827, 19.187], [6.255, 3.36, 21.73], [2.585, 3.787, 17.671], [4.781, 10.359, 23.12], [9.059, 2.854, 16.177], [7.66, 6.911, 17.854], [5.926, 1.61, 23.542], [4.838, 8.618, 19.666], [1.004, 3.36, 21.732], [1.004, 10.362, 21.731], [7.368, 5.11, 22.016], [7.516, 1.581, 19.814], [2.117, 1.611, 22.019], [8.988, 6.863, 19.355], [10.225, 5.106, 19.713], [7.367, 8.611, 22.016], [3.536, 10.258, 19.36], [2.332, 5.124, 19.887], [5.223, 10.665, 18.291], [3.532, 10.361, 21.535], [4.781, 6.859, 23.119], [6.253, 6.86, 21.728], [3.533, 6.863, 21.535], [7.666, 5.171, 19.841], [6.041, 5.104, 16.166], [0.675, 8.61, 23.543], [9.154, 4.042, 14.658], [10.054, 1.569, 19.288], [9.17, 3.386, 19.434], [4.86, 5.077, 19.663], [5.264, 3.046, 18.241], [0.675, 1.609, 23.543], [2.501, 6.848, 17.886], [5.926, 5.109, 23.541], [2.308, 8.552, 19.871], [2.823, 1.62, 19.817], [1.879, 6.458, 15.314], [2.003, 8.606, 13.834], [8.345, 6.248, 15.517], [10.104, 1.29, 15.824], [9.806, 2.044, 12.874], [2.365, 10.091, 17.751], [0.766, 5.097, 13.36], [7.83, 10.207, 17.777], [0.644, 3.618, 11.634], [4.14, 6.627, 15.998], [8.982, 9.907, 15.566], [8.824, 8.015, 11.973], [5.595, 8.672, 16.296], [7.253, 1.89, 16.063], [2.031, 1.685, 16.211], [5.941, 3.321, 14.316]]}, "run_times": ["melt and quench of 2 cells with the learned potential PET-MAD, 64 runs (160 atoms): 2,532 to 5,174 s each on 4 vCPUs (AMD EPYC, Intel Xeon).", "r²SCAN relaxation, 127 runs (160 atoms): 103 to 1,049 s each on 16 vCPUs (AMD EPYC, Intel Xeon).", "HSE06 single point, 4 runs (160 atoms): 415 to 643 s each on 16 vCPUs (AMD EPYC)."]}